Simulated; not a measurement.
{"formula": "C18H10Cl2", "space_group": "P-1", "property": "orbital make-up of the electronic states", "method": {"name": "r²SCAN+rVV10, with Löwdin's projections of the states", "program": "our DFT code", "known_error": "In our tests on 61 crystals, our DFT code and VASP agreed within 0.05 eV on a centre and 1 point on a share nine times in ten, but another choice of orbitals often changes a share by 10 to 60% of itself, and typically moves a centre by 0.1 eV, or by 0.3 for an early metal's d and 0.7 for a metal's p."}, "notes": ["Our DFT code projects the states on free atoms' orbitals, made orthogonal by Löwdin's method, and our own script averages over energy, so counts and shares are approximate.", "A shell's centre is the mean energy of the middle 80% of its filled states, over all its element's atoms, and its marks are the means around their 10% and 90% points. Its count includes its share of the bonds, so a formally empty shell has one too.", "Energies are from the valence-band top, and states are counted down to −12 eV, or −17 for C 2p and Cl 3p. A shell may have gaps between its marks, so its centre is a mean and needn't be a level. Weight in a distant band can pull a mark far out, and the centre too.", "The shares of the highest filled and the lowest empty state are means over any states that are degenerate with them. Those within 0.3 eV can differ, since a flatter band nearby can outweigh that state.", "The rest of the states lies in shells that aren't named, such as most elements' outer s, or in no orbital, as between the atoms."], "caution": "The crystal's structure or ground state is in some doubt; see the notes after the results.", "structure": {"cell": {"a": 3.744, "b": 8.532, "c": 19.416, "alpha": 92.75, "beta": 91.16, "gamma": 99.72}, "sites": [["C", "2i", -0.0083, 0.4952, 0.404], ["C", "2i", 0.0286, 0.4349, 0.021], ["C", "2i", 0.0365, 0.4487, 0.5271], ["C", "2i", 0.0853, 0.3477, 0.3859], ["C", "2i", 0.0993, 0.722, 0.0034], ["C", "2i", 0.1187, 0.2908, 0.3167], ["C", "2i", 0.1302, 0.3002, 0.5094], ["C", "2i", 0.1546, 0.2481, 0.4411], ["C", "2i", 0.2114, 0.474, 0.0854], ["C", "2i", 0.2145, 0.1456, 0.3027], ["C", "2i", 0.2496, 0.0967, 0.4237], ["C", "2i", 0.2787, 0.7567, 0.0669], ["C", "2i", 0.2799, 0.0465, 0.3567], ["C", "2i", 0.337, 0.6298, 0.1102], ["C", "2i", 0.3606, 0.1742, 0.804], ["C", "2i", 0.4111, 0.9167, 0.0907], ["C", "2i", 0.4112, 0.0494, 0.847], ["C", "2i", 0.4816, 0.3295, 0.8246], ["H", "2i", 0.0594, 0.8191, 0.9718], ["H", "2i", 0.0676, 0.3648, 0.2751], ["H", "2i", 0.1875, 0.2241, 0.5498], ["H", "2i", 0.2205, 0.1451, 0.7544], ["H", "2i", 0.2416, 0.1045, 0.2497], ["H", "2i", 0.2975, 0.022, 0.4653], ["H", "2i", 0.3063, 0.927, 0.8302], ["H", "2i", 0.3555, 0.9314, 0.3443], ["H", "2i", 0.3662, 1.0117, 0.058], ["H", "2i", 0.4395, 0.424, 0.7917], ["Cl", "2i", 0.0929, 0.383, 0.6614], ["Cl", "2i", 0.2863, 0.3193, 0.1358]], "relaxed_in": "r²SCAN+rVV10", "starting_structure": "a measured one from the Crystallography Open Database"}, "values": {"filled_shells": {"C 2p": {"electrons_per_atom": 3.0, "centre_eV": null, "lower_mark_eV": null, "upper_mark_eV": -2.1}, "H 1s": {"electrons_per_atom": 0.7, "centre_eV": -6.67, "lower_mark_eV": -10.4, "upper_mark_eV": -4.0}, "Cl 3p": {"electrons_per_atom": 5.1, "centre_eV": -4.36, "lower_mark_eV": -7.7, "upper_mark_eV": -2.7}}, "shares_within_0.3_eV_of_the_valence_band_top_percent": {"C 2p": 92, "Cl 3p": 7, "the rest": 1}, "shares_within_0.3_eV_of_the_conduction_band_bottom_percent": {"C 2p": 94, "Cl 3p": 3, "the rest": 3}, "shares_of_the_highest_filled_state_percent": {"C 2p": 93, "Cl 3p": 6, "the rest": 1}, "shares_of_the_lowest_empty_state_percent": {"C 2p": 94, "Cl 3p": 4, "the rest": 3}}, "ground_state": {"method": "r²SCAN+rVV10", "program": "our DFT code", "energy_above_hull_meV_per_atom": 172, "magnetic_order": "none"}, "notes_on_the_results": {"notes": ["Part of C 2p lies far down, among the s bands, which pull its lower mark down to −12.3 eV, and can pull its centre too, which comes out at −6.21 eV, so neither is given as a value.", "The remaining notes are on the crystal's structure and ground state.", "Its volume ends 6% smaller than in the measured structure from which it began. The calculation leaves out thermal and zero-point expansion.", "In our tests on crystals of molecules, so narrow a gap in r²SCAN+rVV10 was typically 25 to 40% narrower than HSE06's, which may itself be too narrow."]}, "run_times": {"this_property": ["Our DFT code, r²SCAN+rVV10 single point with density of states (60 atoms, 63 k-points, 315-point k-mesh for the density of states): 2.4 min on 16 vCPUs (AMD EPYC)."]}}